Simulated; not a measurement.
{"property": "capture of carriers at a defect's level", "host": "zinc-blende AlAs", "formula": "AlAs", "space_group": "F-43m", "defect": "Cu on a site of Al", "symbol": "Cu_Al", "level": "(0/-1)", "series": ["Capture at the levels of Cu_Al in zinc-blende AlAs", "Capture at the (0/-1) level of Cu_Al in zinc-blende AlAs, alone and with a neighbouring defect", "Capture at the (0/-1) level of defects on a site of Al in zinc-blende AlAs", "Capture at the (0/-1) level of Cu on a cation's site, in several hosts"], "method": "Every value is calculated by DFT, and not measured, in our plane-wave PAW DFT code. Each is under its method's name: the screened hybrid HSE06; DD-r²SCAN, which is r²SCAN with a share of 1/ε∞ = 0.121 of unscreened exact exchange; the middle-range hybrid HISS; or plain r²SCAN, whose gap is too narrow. The cell has 216 sites, on r²SCAN's lattice, with a shifted 2×2×2 k-mesh and smooth cutoffs centred on 360 eV (HSE06 and HISS) and 450 eV (DD-r²SCAN and r²SCAN). The defect's runs and the band edges take large frozen cores for As. Each charge's start came from a search of many sites, shapes and spins in r²SCAN and HSE06. HSE06 relaxed those starts. To find two states that a downhill path joins, one charge's structure is then given the other charge and relaxed. Each method relaxed both states at those spins, and followed each along the line through the minima, with closed shells kept unpolarised. Lower electronic states were searched for at both minima's structures, and not at the other points. The points take a looser SCF tolerance than the default, which moved a test's energy by under 0.2 meV. Where the carrier leaves its orbital on the defect, the difference of the two curves is extended as a straight line. Levels have Kumagai and Oba's correction (Phys. Rev. B 89, 195205), and count from that method's own band edges. The ions beyond the cell are added, as a second vibration that a point charge displaces, to the relaxation energies, Huang–Rhys factors, light, barriers and cross-sections. Cross-sections follow Alkauskas, Yan and Van de Walle (Phys. Rev. B 90, 075202), on each method's anharmonic curves. All take HSE06's electron–phonon coupling with the bands within 26 meV of the edge, uncorrected for the cell's charge, and a point charge's Sommerfeld factor at HSE06's harmonic mean mass. That analysis is by our own code. There is no spin–orbit coupling, dispersion term, vibrational entropy or narrowing of the gap by vibrations.", "lab_check": {"result": "This kind missed most of the marks that were set before it was compared with measurements. Only its levels passed. The figures are HSE06's, mostly for Si, Ge and GaN, and no gate oxide or silicon nitride was checked.", "levels": "Passed in HSE06 and DD-r²SCAN, and missed in the other two. 55 of 57 were found, and missed by 0.13 eV on average (10% of the gap), and by up to 0.67. DD-r²SCAN's missed by 0.13, HISS's by 0.18 and r²SCAN's by 0.28. Differences within a host missed by 0.14 eV, which is 90% of their mean size, though those over 0.2 eV had the right sign in 93% of pairs. The only three in oxides (Ga₂O₃ and ZnO) were all about 0.4 eV too shallow (34 to 71% of their depth). HSE06's gaps of GaN and AlN are 8% too narrow, and the other hybrids' 5 to 16% too wide. Oxides' gaps may be further off.", "relaxation_energies": "Missed. 20 were too large by 0.17 eV on average (53% of the measured mean), as an offset and not a factor, and the other hybrids' were larger still. In GaN about 0.07 eV of that comes from how the measured ones are defined. Changes within a host were good to 28%, and those over 0.1 eV had the right sign in 96% of pairs. Ten phonon energies were 37% too low, largely as they leave out the ions beyond the cell.", "light": "Missed. All 16 energies were too low, by 0.45 eV on average (17%; DD-r²SCAN's missed by 12% and HISS's by 11%) and by up to 1.3 in ZnO, though changes over 0.2 eV within a host all had the right sign. Ten widths in GaN were within 11% on average, but their order was unreliable.", "cross_sections": "Missed badly. 30 of 44 got a value. The 16 that release under three times their relaxation energy were off by a median factor of 10, and by up to 10⁵. The other 14 were off by a median factor of about 6,000, and by up to 10¹⁰ or more, nearly all too low, as were all 7 at attractive centres.", "barriers": "Missed. The cross-sections' own had a value for only 11, which missed by 0.02 eV on average, or as much as their size. Of the 16 classical barriers on the curves, 8 were under 0.1 eV, and the rest were 0.12 to 2.3 eV. So a high barrier or a small cross-section here doesn't show that the real capture is slow."}, "known_error": "A random sample, of 69 levels of 25 defects, was repeated in HSE06 in a cell about twice as large, at one k-point. In gaps over 2 eV the levels moved by 0.3% of the gap on average, the relaxation energies by 1.5% of their mean and the barriers by 5% of theirs. In narrower gaps those were 1.3%, 7% and 27%, the last mostly in a few cases. Cross-sections typically moved under twofold, but at worst by over 10⁵ (in Ge). By the later, fuller set of those repeats, about one in nine distances between the minima, and one in seven Huang–Rhys factors, moved by 10% or more. Searching 26 crossings in all coordinates changed their barriers by about 20% of their mean, and lowered 5 by over 0.1 eV. In a small cell, VASP's HSE06 repeated 172 sums of the two relaxation energies to 0.3% of their mean in the wider gaps, and to 0.5% in the narrower. In one more it ended in another electronic state, and was 55% higher. A barrier that rests on an extended curve is rough. Searching 47 defects again, with three times the random moves, found a state that was over 0.1 eV lower at 5 of their 154 stable charges (3%), all in oxides.", "definitions": "Q is the mass-weighted distance along the straight line from the higher charge's minimum (x = 0) to the lower's (x = 1). A charge's relaxation energy is its energy at the other's structure above its own minimum. Its phonon energy is from the cell's curvature along Q about that minimum, and its Huang–Rhys factor counts the phonons in its relaxation. A barrier on the curves is the least classical energy at which the two states meet, with the carrier at its band's edge. Tunnelling or a crossing off the line can make a real activation energy far lower, and a repulsive centre's field adds to it. Marcus's is (released − λ)²/4λ, for the mean relaxation energy λ, where the two are within twofold. A capture is inverted if it releases more than the final charge's relaxation energy. Light's energies are vertical ones, between the level and that band's edge. They're given where they lie in the gap and both charges keep the carrier on the defect, and don't show that it glows. A width is at half height, for a Gaussian. It takes one vibration along the line for all those in the cell, and so is narrower than they would give wherever soft and stiff ones both take part. A cross-section is for direct capture by many phonons alone, into one final structure, and is the coefficient over √(3kT/m), with the density-of-states mass. It leaves out capture through excited or hydrogen-like states, other vibrations, Auger capture and light, so a real one can be far larger. The carrier is taken to be in its band, though many oxides trap holes by themselves. A host's atom between the sites, with an empty site beside it, has sometimes just swung aside by about 1 Å, with its bonds whole. A small v is a vacancy.", "notes_with_values_in_HSE06_unless_they_name_another_method": ["Some of these results are doubtful; see the notes after them."], "band_gap_eV": {"HSE06": 2.08, "DD-r²SCAN": 2.35, "HISS": 2.38, "r²SCAN": 1.81}, "level_above_valence_band_eV": {"HSE06": 0.48, "DD-r²SCAN": 0.6, "HISS": 0.59, "r²SCAN": 0.41}, "distance_between_the_minima_u½Å": {"HSE06": 3.15, "DD-r²SCAN": 2.53, "HISS": 2.09, "r²SCAN": 1.76}, "longest_move_of_an_atom_Å": {"HSE06": 0.14, "DD-r²SCAN": 0.11, "HISS": 0.09, "r²SCAN": 0.08}, "part_of_each_relaxation_energy_from_ions_beyond_the_cell_eV": 0.03, "states": [{"charge": 0, "net_spin_μB": 2, "structure_in_HSE06": "One Cu lies on a 4-fold site of Al, with 4 As at 2.38 to 2.47 Å.", "relaxation_energy_eV": {"HSE06": 0.15, "DD-r²SCAN": 0.15, "HISS": 0.18, "r²SCAN": 0.09}, "phonon_energy_meV": {"HSE06": 12, "DD-r²SCAN": 14, "HISS": 17, "r²SCAN": 15}, "Huang_Rhys_factor": {"HSE06": 11.0, "DD-r²SCAN": 9.5, "HISS": 9.4, "r²SCAN": 4.7}}, {"charge": -1, "net_spin_μB": 1, "structure_in_HSE06": "One Cu lies on a 4-fold site of Al, with 4 As at 2.41 Å.", "relaxation_energy_eV": {"HSE06": 0.16, "DD-r²SCAN": 0.16, "HISS": 0.19, "r²SCAN": 0.12}, "phonon_energy_meV": {"HSE06": 13, "DD-r²SCAN": 14, "HISS": 18, "r²SCAN": 16}, "Huang_Rhys_factor": {"HSE06": 11.0, "DD-r²SCAN": 10.0, "HISS": 9.8, "r²SCAN": 6.5}}], "electron_capture": {"reaction": "Cu_Al(0) + e⁻ → Cu_Al(-1)", "centre": "neutral", "energy_released_eV": {"HSE06": 1.61, "DD-r²SCAN": 1.75, "HISS": 1.79, "r²SCAN": 1.4}, "barrier_rests_on_an_extended_curve_in": "HSE06, DD-r²SCAN, HISS and r²SCAN", "barrier_on_the_curves_eV": {"HSE06": "over 2.5", "DD-r²SCAN": "over 2.5", "HISS": "over 2.5", "r²SCAN": "over 2.5"}, "Marcus's_barrier_eV": {"HSE06": "over 2.5", "DD-r²SCAN": "over 2.5", "HISS": "over 2.5", "r²SCAN": "over 2.5"}, "emitted_light_eV": {"HSE06": 1.44, "DD-r²SCAN": 1.59, "HISS": 1.6, "r²SCAN": 1.27}, "its_width_at_0_K_eV": {"DD-r²SCAN": 0.13, "HISS": 0.15, "r²SCAN": 0.13}, "absorbed_light_that_frees_the_carrier_eV": {"HSE06": 1.76, "DD-r²SCAN": 1.9, "HISS": 1.97, "r²SCAN": 1.49}, "doubts_on_the_cross_section": "In HSE06 the capture releases over three times its relaxation energy, where one vibration gives far too little, and other routes usually take over. The coupling is that of one of several orbitals of nearly the same energy, so the carrier's own may differ.", "direct_multiphonon_cross_section_at_300_K_cm²": {"HSE06": "under 1e-24", "DD-r²SCAN": "under 1e-24", "HISS": "under 1e-24", "r²SCAN": "under 1e-24"}, "in_HSE06": {"coupling_eV_per_u½Å": 0.004, "coupling_taken_at": "Cu_Al(-1)", "Sommerfeld_factor_at_300_K": 1.0}}, "hole_capture": {"reaction": "Cu_Al(-1) + h⁺ → Cu_Al(0)", "centre": "attractive", "energy_released_eV": {"HSE06": 0.48, "DD-r²SCAN": 0.6, "HISS": 0.59, "r²SCAN": 0.41}, "barrier_rests_on_an_extended_curve_in": "HSE06, DD-r²SCAN, HISS and r²SCAN", "Marcus's_barrier_eV": {"HSE06": 0.16, "DD-r²SCAN": 0.31, "HISS": 0.22, "r²SCAN": 0.21}, "emitted_light_eV": {"HSE06": 0.32, "DD-r²SCAN": 0.44, "HISS": 0.41, "r²SCAN": 0.32}, "its_width_at_0_K_eV": {"HSE06": 0.11, "HISS": 0.14, "r²SCAN": 0.1}, "absorbed_light_that_frees_the_carrier_eV": {"HSE06": 0.64, "DD-r²SCAN": 0.76, "HISS": 0.78, "r²SCAN": 0.54}, "doubts_on_the_cross_section": "In HSE06 the capture releases over three times its relaxation energy, where one vibration gives far too little, and other routes usually take over. The coupling is that of one of several orbitals of nearly the same energy, so the carrier's own may differ. An attractive centre often captures much faster through its hydrogen-like states.", "direct_multiphonon_cross_section_at_300_K_cm²": {"HSE06": 4.6e-17, "DD-r²SCAN": 4.7e-18, "HISS": 4.9e-17}, "its_range_among_the_hybrids_in_decades": 1.0, "in_HSE06": {"coupling_eV_per_u½Å": 0.015, "coupling_taken_at": "Cu_Al(-1)", "Sommerfeld_factor_at_300_K": 8.0, "coefficient_at_300_K_cm³_per_s": 5.6e-10, "cross_section_cm²": {"150 K": 8.7e-18, "450 K": 1.7e-16}, "its_activation_energy_near_300_K_eV": 0.08}}, "agreement_between_methods": {"the_level_lies": {"in the gap's lower half": "HSE06, DD-r²SCAN, HISS and r²SCAN"}, "the_lower_barrier_on_the_curves_is": {"the hole's": "HSE06, DD-r²SCAN, HISS and r²SCAN"}, "the_electron's_capture_is": {"inverted": "HSE06, DD-r²SCAN, HISS and r²SCAN"}, "the_hole's_capture_is": {"inverted": "HSE06, DD-r²SCAN, HISS and r²SCAN"}, "range_of_λ_among_the_hybrids_as_percent_of_its_mean": 17}, "atoms_in_HSE06": {"orbital_that_takes_the_carrier": "By Löwdin's projections at x = 0.5 and one k-point, which can make like atoms differ, it has 16% on Cu1 (mostly d), 14% on As3 (mostly p), 14% on As2 (mostly p), 11% on As4 (mostly p) and 11% on As1 (mostly p), and 8% on the half of the atoms that is furthest from the defect.", "bonds_and_near_distances_that_change_most_Å_from_0_to_-1": ["As4–Cu1 2.473 → 2.411", "As3–Cu1 2.473 → 2.412", "Al4–As4 2.467 → 2.417", "Al5–As3 2.466 → 2.416", "Al1–As2 2.461 → 2.416", "Al2–As1 2.461 → 2.417"], "columns": "atom | place at x = 0, in Å from the defect's middle | move to x = 1, in Å | moments at x = 0 and 1, in μB | Bader charges likewise", "nearest_atoms": ["Cu1 | 0.00 0.00 0.00 | 0.11 0.00 0.00 | 0.40 0.33 | 0.27 0.30", "As1 | -1.22 1.44 -1.44 | -0.08 -0.02 0.11 | 0.13 0.10 | -1.72 -1.76", "As2 | -1.22 -1.44 1.44 | -0.09 0.02 -0.11 | 0.13 0.09 | -1.72 -1.76", "As3 | 1.51 -1.39 -1.39 | 0.03 -0.04 0.06 | 0.31 0.09 | -1.57 -1.76", "As4 | 1.51 1.39 1.39 | 0.03 0.04 -0.06 | 0.31 0.10 | -1.58 -1.76", "Al1 | -2.69 -2.82 0.03 | -0.05 -0.04 -0.01 | 0.02 0.00 | 2.06 2.07", "Al2 | -2.69 2.82 -0.03 | -0.05 0.04 0.01 | 0.02 0.00 | 2.06 2.07", "Al3 | 0.10 -2.88 2.88 | -0.02 0.06 -0.10 | 0.00 0.01 | 2.08 2.06", "Al4 | 2.92 2.83 -0.03 | 0.04 0.03 0.04 | 0.02 0.00 | 2.06 2.07", "Al5 | 2.93 -2.83 0.03 | 0.04 -0.03 -0.04 | 0.02 0.00 | 2.06 2.07"]}, "curves_in_HSE06": {"columns": "x | Q in u½Å | the cell's energy in eV above its own minimum, of Cu_Al(0) | of Cu_Al(-1). Brackets mark a point that the curve leaves out, as one charge's electrons are changing their state there or before it, and a dash one that wasn't obtained.", "points": ["-3.50 | -11.05 | 2.592 | (3.476)", "-2.58 | -8.13 | 1.399 | (2.083)", "-1.71 | -5.40 | 0.607 | (1.102)", "-0.92 | -2.90 | 0.170 | (0.494)", "0.00 | 0.00 | 0.000 | (0.135)", "0.25 | 0.79 | 0.011 | 0.085", "0.50 | 1.58 | 0.039 | 0.042", "0.75 | 2.36 | 0.077 | 0.012", "1.00 | 3.15 | 0.125 | 0.000", "1.89 | 5.97 | (0.459) | 0.182", "2.61 | 8.21 | (0.926) | 0.606", "3.42 | 10.79 | – | 1.393", "4.31 | 13.59 | – | 2.585"]}, "host_crystal": {"primitive_cell_Å": ["2.8394 -2.8394 0.0000", "-2.8394 0.0000 -2.8393", "2.8394 2.8394 0.0000"], "supercell_matrix": [[-3, -6, -3], [-3, 0, 3], [-3, 0, -3]], "nearest_image_Å": 17, "means_over_directions_in_r²SCAN": {"optical_permittivity": 8.26, "static_permittivity": 10.3, "mean_longitudinal_optical_phonon_meV": 49}, "masses_of_one_band_and_valley_in_HSE06": {"electron": {"density_of_states": 0.35, "harmonic_mean": 0.31}, "hole": {"density_of_states": 0.94, "harmonic_mean": 0.25}}}, "notes_on_the_results": {"notes_with_values_in_HSE06_unless_they_name_another_method": ["In HSE06 and DD-r²SCAN the carrier changes its orbital on the defect between the minima. The curves keep to one orbital, so barriers beyond that change are less sure."]}, "run_times": ["HSE06 relaxation and search for lower electronic states in our DFT code, 3 runs (216 atoms): 75 to 121 s each on one H100.", "HSE06 in our DFT code: both charges' relaxations, the points of both curves, and the searches for lower electronic states (216 atoms): 875 s on one H100.", "HSE06 relaxation of the perfect supercell, and band edges in the primitive cell, in our DFT code (216 atoms): 20 s on one H100.", "HSE06 electron–phonon couplings with the band edges in our DFT code (216 atoms): 410 s on one H100.", "DD-r²SCAN in our DFT code: both charges' relaxations, the points of both curves, and the searches for lower electronic states (216 atoms): 1,444 s on one H100.", "DD-r²SCAN relaxation of the perfect supercell, and band edges in the primitive cell, in our DFT code (216 atoms): 31 s on one H100.", "HISS in our DFT code: both charges' relaxations, the points of both curves, and the searches for lower electronic states (216 atoms): 863 s on one H100.", "HISS relaxation of the perfect supercell, and band edges in the primitive cell, in our DFT code (216 atoms): 25 s on one H100.", "r²SCAN in our DFT code: both charges' relaxations, the points of both curves, and the searches for lower electronic states (216 atoms): 4,724 s on 32 vCPUs (Intel Xeon 6975P-C).", "r²SCAN relaxation of the perfect supercell, and band edges in the primitive cell, in our DFT code (216 atoms): 139 s on 32 vCPUs (AMD EPYC 9755)."]}